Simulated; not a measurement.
{"formula": "KF·2H2O", "space_group": "Pmc2_1", "property": "point defect", "of": {"defect": "interstitial K"}, "method": {"name": "HSE06 supercell at one k-point, with the atoms held where r²SCAN+rVV10 left them after a search in PBEsol, and corrected for its size", "program": "VASP 6.6.1, with our DFT code for the band gap and the permittivities, and pydefect 0.10.1 for the correction"}, "notes": ["Charges from +1 to −1 were calculated, in a supercell of 64 atoms whose images lie 9.6 Å apart. There, at one mean-value k-point, away from Γ, VASP relaxed eight defect structures with PBEsol, and then, with r²SCAN+rVV10, the best at each charge that the defect held. A relaxation stops, often at its first step in the second functional, once it is predicted to gain under 4 meV more in the first or 8 meV in the second, and that gain is counted. One that runs out of steps may have up to 50 meV left. The size correction (after Kumagai and Oba) uses a static permittivity of 3.7 to 4.6 by axis.", "Only its likeliest places were calculated, so a lower one may have been missed. Only the nearest neighbours are listed, so longer bonds may be left out.", "The remaining notes are on the crystal's structure and ground state.", "The gap in r²SCAN+rVV10 is typically 20 to 30% too narrow, by our tests."], "caution": "Some of these results are doubtful; see the notes after them.", "structure": {"cell": {"a": 4.054, "b": 5.099, "c": 8.654}, "sites": [["K", "2a", 0, 0.1093, 0], ["O", "2a", 0, 0.3009, 0.2903], ["O", "2b", 0.5, 0.2068, 0.6048], ["H", "2b", 0.5, 0.2739, 0.7106], ["H", "2b", 0.5, 0.3621, 0.5386], ["H", "4c", 0.1906, 0.4054, 0.3228], ["F", "2b", 0.5, 0.4028, 0.893]], "relaxed_in": "r²SCAN+rVV10", "starting_structure": "a calculated one from the Materials Project"}, "values": {"host_band_gap_eV": 7.27, "stable_charges": [1, 0], "further_charges_may_be_stable": true, "transition_levels": [{"charges": "+1/0", "above_valence_band_eV": null, "below_conduction_band_eV": null}]}, "ground_state": {"method": "r²SCAN+rVV10", "program": "our DFT code", "energy_above_hull_meV_per_atom": 0, "magnetic_order": "none"}, "notes_on_the_results": {"notes": ["VASP then ran HSE06 on two of the defect's structures and on the perfect cell, with the atoms held. Those are the states that were stable in r²SCAN or might become so, and the hybrid hasn't tested any other charge. The valence-band top is the perfect cell's highest level, moved by r²SCAN's step from its k-point to the true top, and the gap of 7.3 eV is HSE06's by our DFT code.", "As the Fermi level rises through the gap, the defect's charge goes from +1 to 0. (+1/0) isn't settled: at a charge of 0, no state was found that holds its electron, but with a calculated band mass of 0.56 free-electron masses that would be bound too tightly for a hydrogen-like model. It isn't known whether the defect can turn negative.", "Counting from the valence-band top, the study from r²SCAN+rVV10's energies, in the same gap, has (+1/0) not settled.", "At a charge of +1, it has 7 H at 2.46 to 3.27 Å, 4 O at 2.59 to 2.68 Å, 2 F at 2.67 to 2.73 Å and 2 K at 3.30 to 3.46 Å, and one H atom has moved 1.7 Å away from it.", "In HSE06 some of the charge is in a band at a charge of 0, so that state is left out.", "These further numbers aren't settled. A state at a charge of 0 isn't counted, since some of the charge is in a band. If it is counted, then by HSE06's own states, at +1 and 0, (+1/0) lies 0.07 eV below the conduction-band bottom. The energy of so spread an electron depends on the cell. At its one k-point, the perfect crystal's lowest empty level lies 0.58 eV above the conduction-band bottom, and the electron gains up to 0.18 eV by exchange with itself.", "HSE06 often makes so wide a gap too narrow, by a few tenths of an eV or, in the widest, by over 2 eV, so levels may lie further from one edge or both than is given, and one just inside the true gap may be missed."], "on_the_method": {"known_error": "This sort of defect wasn't checked systematically, but donors' levels deeper than 0.1 eV were 0.3 eV from measured ones on average, and anion vacancies' 0.5 eV."}}, "run_times": {"this_property": ["Our DFT code, r²SCAN single point, 2 runs (16 atoms): 8 s (48 k-points) and 15 s (210 k-points) on 4 vCPUs (AMD EPYC).", "Our DFT code, r²SCAN single point with band energies (16 atoms, 48 k-points, bands at 85 k-points): 7 s on 16 vCPUs (AMD EPYC).", "Our DFT code, r²SCAN single point with band energies, 2 runs (16 atoms, 48 k-points): 8 s (bands at 8 k-points) and 10 s (bands at 16 k-points) on 4 vCPUs (AMD EPYC).", "Our DFT code, HSE06 single point (16 atoms, 32 k-points): 20 s on 16 vCPUs (Intel Xeon).", "Our DFT code, r²SCAN single point with band energies (16 atoms, 108 k-points, bands at 4 k-points): 14 s on 4 vCPUs (Intel Xeon).", "Our DFT code, r²SCAN DFPT Γ-point phonons, permittivity and Born charges with their ground state (16 atoms, 48 k-points, further k-points of its own for the field's response): 39 s on 4 vCPUs (AMD EPYC 9R45).", "pydefect, finite-size charge corrections, 8 runs: 2 to 3 s each on 4 vCPUs, summing to 17 s.", "Its runs, timed or not, include those on the perfect crystal, and the semilocal search for the defect's structures."]}}